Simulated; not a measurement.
{"molecule": "ZnMe(iBu)", "what": "How isobutyl(methyl)zinc ionises, takes up an electron and breaks into ions, in the gas", "formula": "C5H12Zn", "ligands": {"Me": "methyl", "iBu": "isobutyl"}, "about": "Each species is calculated as one molecule in vacuum, in its lowest form found. Molecules are chosen to fill series, and some have never been made.", "series": ["The ions of MMe(iBu), in the gas", "The ions of ZnMeX, in the gas", "Ions by the loss of Me from MMe(iBu), in the gas", "Ions by the loss of Me from ZnMeX, in the gas", "Ions by the loss of iBu from MMe(iBu), in the gas", "Ions by the loss of X from ZnMeX, in the gas"], "method": {"program": "PySCF 2.15.1, with density fitting. Our own code converges most of its orbitals, by direct minimisation, moves the atoms, and does some of its sums in a faster order.", "structures": "Relaxed in ωB97X-D3(BJ) and def2-TZVP (def2-SVP on C and H past 12 atoms), with core potentials beyond Kr, and with diffuse s and p functions for an anion. Differences of its forces gave the harmonic vibrations. Hirshfeld's charges and spins rest on spherical, spin-restricted Hartree–Fock atoms in their ground configurations, with fractional fillings.", "search": "A neutral's shapes, conformers and spins were searched with the learned potential OrbMol-v2, and then with DFT. Each ion was relaxed in its likely spins, first in def2-SVP, from the neutral's structure, from forms that the potential proposed and, with up to 8 atoms, from stretched and bent ones. It's the lowest form that any start reached, even if its bonds changed. Other isomers weren't searched for, and may lie lower.", "energies": "Differences of single points on those structures, with all electrons and scalar relativity (X2C), in x2c-TZVPPall with diffuse s, p and d functions (on H, x2c-TZVPall with a diffuse s). Each electronic state is the lowest found in ωB97X-D3(BJ), and the other methods start from it. Open shells are unrestricted, and so is a singlet where that was found to lower it. The main method is ωB97M-V, whose VV10 term is added after convergence, and B2GP-PLYP is a double hybrid. Each species has the spin that is lowest in ωB97M-V, unless all three other functionals put another lower. PBE0, and r²SCAN more so, tend to spread a hole or an extra electron too widely, which makes such ions too stable. An anion counts only if it holds its electron, in ωB97M-V and at its own structure, since the energy of one that doesn't depends on the basis.", "CCSD(T)": "On BHandHLYP's determinant of the same state, in x2c-QZVPPall with diffuse s to f functions (on H, x2c-TZVPPall with diffuse s and p). The empty orbitals are cut to the natural ones with fillings over about 10⁻⁴, and MP2 adds the rest. The valence is correlated, with the outer core of groups 1 to 12 and the filled d shell of groups 13 and 14. It isn't extrapolated to a complete basis.", "shared_terms": "Every method's value includes the same spin–orbit shift, from two-component X2C with Boettger's screening, in a split-valence basis, with 30% exact and 70% non-collinear Slater exchange, whose spin part is scaled where a transition metal's spin would otherwise change. In tests that scaling itself lowered a state by up to 0.14 eV (2% of an ionisation energy), and which states had it isn't recorded. The shift can also miss much of a degenerate level's lowering, which matters most in small radicals of heavy metals. Adiabatic values and thresholds are for 0 K, with the same unscaled zero-point energies. Vertical ones have none. An affinity is positive where the anion lies below the neutral.", "neutrals_whose_search_was_refined_in_PBE0-D3(BJ)_in_dft": ["ZnMe(iBu)", "Zn(iBu)", "CH3", "ZnMe", "iBu"]}, "checks_against_measurements": ["On 58 measured vertical ionisation energies of main-group molecules (all closed-shell, and mostly halides, hydrides and organics), ωB97M-V is off by a mean of 0.14 eV (1.3%), which passes the limit of 3% that was set beforehand, as do its trends. Its mean signed error is -0.7%, and its largest is 0.64 eV. Its differences between related molecules are 8% off, and 123 of the 123 that are clearly not zero have the right sign. The other methods' mean errors are PBE0-D3(BJ) 2.6% on 58, r²SCAN-D4 3.9% on 58, B2GP-PLYP-D3(BJ) 1.5% on 58, CCSD(T) 0.8% on 57.", "On 34 measured adiabatic ionisation energies of main-group molecules (mostly small hydrides, halides and alkyls, and none of Ga, In, Sn or Zn), ωB97M-V is off by a mean of 0.16 eV (1.6%), which passes the limit of 3% that was set beforehand, as do its trends. It had no case like this one, so this counts as unchecked.", "On 16 measured thresholds of dissociative ionisation (of halomethanes, three hydrides and three carbonyls), ωB97M-V is off by a mean of 0.25 eV (2.1%), which passes the limit of 3% that was set beforehand, as do its trends. It had no case like this one, so this counts as unchecked.", "Vertical affinities and the other thresholds have no check of their own."], "check_of_the_search": "120 of these molecules, of up to 25 atoms, were drawn at random and calculated again from other starts, with twice the search. Of 63 main-group ones, 59 kept their ionisation energies and adiabatic affinity within 0.05 eV (about 0.5% of an ionisation energy), and in 1 a value changed by over 0.2 eV or only one search found the ion. Of 57 with a transition metal, 54 kept their ionisation energies and adiabatic affinity within 0.05 eV (about 0.5% of an ionisation energy), and in none a value changed by over 0.2 eV or only one search found the ion.", "check_in_a_second_code": "Psi4 1.11 repeated ωB97M-V's single points for 56 small molecules drawn at random, from its own first guess and with no search for the electronic state. Of 99 adiabatic ionisation energies and affinities, 88 agree within 0.02 eV (about 0.2% of an ionisation energy, or 1% of an affinity), and 9 differ by over 0.1 eV. In 8 of those Psi4's total energies are the higher, as they would be if it stopped in a higher state. The median difference is 0.3 meV. ", "doubts": ["Some of these results are doubtful; see the notes after them."], "ionisation": {"vertical_ionisation_energy": {"eV": {"ωB97M-V": 8.91, "PBE0-D3(BJ)": 8.65, "r²SCAN-D4": 8.55, "B2GP-PLYP-D3(BJ)": 8.82, "CCSD(T)": 8.93}, "agreement": "They agree on its sign, and span 0.38 eV (4% of ωB97M-V's).", "of_which_eV": {"spin–orbit": 0.0}}, "adiabatic_ionisation_energy": {"eV": {"ωB97M-V": 8.35, "PBE0-D3(BJ)": 8.14, "r²SCAN-D4": 8.07, "B2GP-PLYP-D3(BJ)": 8.29, "CCSD(T)": 8.4}, "agreement": "They agree on its sign, and span 0.33 eV (4% of ωB97M-V's).", "of_which_eV": {"zero-point": -0.06, "spin–orbit": 0.0}}, "the_ion's_relaxation_from_the_neutral's_structure_in_ωB97M-V_eV": -0.51, "the_orbital_that_is_emptied_in_ωB97M-V": {"percent_on": {"C 2p": 80, "H 1s": 9, "C 2s": 5, "beyond the free atoms' filled and partly filled shells": 4}, "rms_radius_Å": 2.1, "without_that_electron_it_is_a": "doublet"}}, "attachment": {"notes": ["At the neutral's structure, ZnMe(iBu)⁻ isn't bound in these calculations, so no vertical affinity is given.", "No form of ZnMe(iBu)⁻ was found that holds its electron and lies less than 1 eV above ZnMe(iBu), in ωB97X-D3(BJ) and without zero-point energy."]}, "breaking": {"a_threshold_is": "The least energy that an electron has to bring, for two parts at rest in their lowest forms. An ion can appear later than that, since no barrier or rate of breaking is calculated, and attachment happens only at the molecule's resonances, which aren't calculated either. A negative threshold means that the step gives out energy. To break a bond into neutrals or an ion pair, an electron usually has to excite the molecule first, which can take several eV more than the energy given. Only the breaks that are listed were calculated, and another, such as one within a ligand or the loss of H2 or HX, may need less.", "breaks": [{"parts": [{"species": "Zn(iBu)", "name": "isobutylzinc", "spins": {"Zn(iBu)": "doublet", "Zn(iBu)⁺": "singlet", "Zn(iBu)⁻": "singlet"}, "in_ωB97M-V_eV": {"adiabatic ionisation energy": 6.74, "adiabatic electron affinity": 0.79}}, {"species": "CH3", "name": "methyl radical", "spins": {"CH3": "doublet", "CH3⁺": "singlet", "CH3⁻": "singlet"}, "in_ωB97M-V_eV": {"adiabatic ionisation energy": 9.74, "adiabatic electron affinity": 0.05}}], "thresholds": [{"bond dissociation energy at 0 K": "ZnMe(iBu) → Zn(iBu) + CH3", "eV": {"ωB97M-V": 3.13, "PBE0-D3(BJ)": 2.99, "r²SCAN-D4": 2.88, "B2GP-PLYP-D3(BJ)": 3.02, "CCSD(T)": 3.16}, "agreement": "They agree on its sign, and span 0.28 eV (9% of ωB97M-V's).", "of_which_eV": {"zero-point": -0.17, "spin–orbit": 0.0}}, {"dissociative ionisation": "e⁻ + ZnMe(iBu) → Zn(iBu)⁺ + CH3 + 2 e⁻", "eV": {"ωB97M-V": 9.88, "PBE0-D3(BJ)": 9.72, "r²SCAN-D4": 9.7, "B2GP-PLYP-D3(BJ)": 9.71, "CCSD(T)": 9.89}, "agreement": "They agree on its sign, and span 0.19 eV (2% of ωB97M-V's).", "of_which_eV": {"zero-point": -0.16, "spin–orbit": 0.0}, "dissociation_energy_of_ZnMe(iBu)⁺_into_these_in_ωB97M-V_eV": 1.53}, {"dissociative ionisation": "e⁻ + ZnMe(iBu) → Zn(iBu) + CH3⁺ + 2 e⁻", "eV": {"ωB97M-V": 12.87, "PBE0-D3(BJ)": 12.98, "r²SCAN-D4": 13.03, "B2GP-PLYP-D3(BJ)": 12.8, "CCSD(T)": 12.97}, "agreement": "They agree on its sign, and span 0.23 eV (2% of ωB97M-V's).", "of_which_eV": {"zero-point": -0.13, "spin–orbit": 0.0}, "dissociation_energy_of_ZnMe(iBu)⁺_into_these_in_ωB97M-V_eV": 4.52}, {"dissociative attachment": "e⁻ + ZnMe(iBu) → Zn(iBu)⁻ + CH3", "eV": {"ωB97M-V": 2.35, "PBE0-D3(BJ)": 2.29, "r²SCAN-D4": 2.19, "B2GP-PLYP-D3(BJ)": 2.3, "CCSD(T)": 2.34}, "agreement": "They agree on its sign, and span 0.16 eV (7% of ωB97M-V's).", "of_which_eV": {"zero-point": -0.22, "spin–orbit": 0.0}}, {"dissociative attachment": "e⁻ + ZnMe(iBu) → Zn(iBu) + CH3⁻", "eV": {"ωB97M-V": 3.08, "PBE0-D3(BJ)": 3.06, "r²SCAN-D4": 3.01, "B2GP-PLYP-D3(BJ)": 3.07, "CCSD(T)": 3.11}, "agreement": "They agree on its sign, and span 0.10 eV (3% of ωB97M-V's).", "of_which_eV": {"zero-point": -0.2, "spin–orbit": 0.0}}, {"ion pair": "e⁻ + ZnMe(iBu) → Zn(iBu)⁺ + CH3⁻ + e⁻", "eV": {"ωB97M-V": 9.82, "PBE0-D3(BJ)": 9.79, "r²SCAN-D4": 9.83, "B2GP-PLYP-D3(BJ)": 9.76, "CCSD(T)": 9.84}, "agreement": "They agree on its sign, and span 0.08 eV (1% of ωB97M-V's).", "of_which_eV": {"zero-point": -0.19, "spin–orbit": 0.0}}]}, {"parts": [{"species": "ZnMe", "name": "methylzinc", "spins": {"ZnMe": "doublet", "ZnMe⁺": "singlet", "ZnMe⁻": "singlet"}, "in_ωB97M-V_eV": {"adiabatic ionisation energy": 7.25, "adiabatic electron affinity": 0.81}}, {"species": "iBu", "name": "isobutyl radical", "spins": {"iBu": "doublet", "iBu⁺": "singlet", "iBu⁻": "singlet"}, "in_ωB97M-V_eV": {"adiabatic ionisation energy, to iBu⁺ (rearranged)": 6.35, "adiabatic electron affinity": 0.07}, "notes": ["iBu⁺ has 1 stretched or broken C–H bond (2.02 Å) and 1 new C–H contact at a bonding distance (1.12 Å)."]}], "thresholds": [{"bond dissociation energy at 0 K": "ZnMe(iBu) → ZnMe + iBu", "eV": {"ωB97M-V": 3.0, "PBE0-D3(BJ)": 2.85, "r²SCAN-D4": 2.76, "B2GP-PLYP-D3(BJ)": 2.94, "CCSD(T)": 3.15}, "agreement": "They agree on its sign, and span 0.39 eV (13% of ωB97M-V's).", "of_which_eV": {"zero-point": -0.15, "spin–orbit": 0.0}}, {"dissociative ionisation": "e⁻ + ZnMe(iBu) → ZnMe⁺ + iBu + 2 e⁻", "eV": {"ωB97M-V": 10.25, "PBE0-D3(BJ)": 10.15, "r²SCAN-D4": 10.21, "B2GP-PLYP-D3(BJ)": 10.18, "CCSD(T)": 10.39}, "agreement": "They agree on its sign, and span 0.24 eV (2% of ωB97M-V's).", "of_which_eV": {"zero-point": -0.11, "spin–orbit": 0.0}, "dissociation_energy_of_ZnMe(iBu)⁺_into_these_in_ωB97M-V_eV": 1.91}, {"dissociative ionisation": "e⁻ + ZnMe(iBu) → ZnMe + iBu⁺ (rearranged) + 2 e⁻", "eV": {"ωB97M-V": 9.35, "PBE0-D3(BJ)": 9.29, "r²SCAN-D4": 9.24, "B2GP-PLYP-D3(BJ)": 9.4, "CCSD(T)": 9.74}, "agreement": "They agree on its sign, and span 0.50 eV (5% of ωB97M-V's).", "of_which_eV": {"zero-point": -0.14, "spin–orbit": 0.0}, "dissociation_energy_of_ZnMe(iBu)⁺_into_these_in_ωB97M-V_eV": 1.01}, {"dissociative attachment": "e⁻ + ZnMe(iBu) → ZnMe⁻ + iBu", "eV": {"ωB97M-V": 2.19, "PBE0-D3(BJ)": 2.1, "r²SCAN-D4": 2.04, "B2GP-PLYP-D3(BJ)": 2.18, "CCSD(T)": 2.3}, "agreement": "They agree on its sign, and span 0.26 eV (12% of ωB97M-V's).", "of_which_eV": {"zero-point": -0.2, "spin–orbit": 0.0}}, {"dissociative attachment": "e⁻ + ZnMe(iBu) → ZnMe + iBu⁻", "eV": {"ωB97M-V": 2.94, "PBE0-D3(BJ)": 2.92, "r²SCAN-D4": 2.85, "B2GP-PLYP-D3(BJ)": 2.95, "CCSD(T)": 3.05}, "agreement": "They agree on its sign, and span 0.20 eV (7% of ωB97M-V's).", "of_which_eV": {"zero-point": -0.19, "spin–orbit": 0.0}}, {"ion pair": "e⁻ + ZnMe(iBu) → ZnMe⁻ + iBu⁺ (rearranged) + e⁻", "eV": {"ωB97M-V": 8.54, "PBE0-D3(BJ)": 8.54, "r²SCAN-D4": 8.51, "B2GP-PLYP-D3(BJ)": 8.64, "CCSD(T)": 8.88}, "agreement": "They agree on its sign, and span 0.37 eV (4% of ωB97M-V's).", "of_which_eV": {"zero-point": -0.19, "spin–orbit": 0.0}}]}], "notes": ["In ωB97M-V the lowest dissociative ionisation here is e⁻ + ZnMe(iBu) → ZnMe + iBu⁺ (rearranged) + 2 e⁻, at 9.35 eV. It's the lowest in the other methods too.", "Of the thresholds given, the lowest whose ion keeps its own bonds is e⁻ + ZnMe(iBu) → Zn(iBu)⁺ + CH3 + 2 e⁻, at 9.88 eV.", "In ωB97M-V the lowest dissociative attachment here is e⁻ + ZnMe(iBu) → ZnMe⁻ + iBu, at 2.19 eV. It's the lowest in the other methods too."]}, "structures": [{"species": "ZnMe(iBu)", "spin": "singlet", "in_ωB97X-D3(BJ)": {"parts": [{"part": "Zn", "count": 1, "Hirshfeld_charge_e": 0.47}, {"part": "Me", "count": 1, "distances_Å": {"Zn–C": 1.946}, "Hirshfeld_charge_e": -0.24}, {"part": "iBu", "count": 1, "distances_Å": {"Zn–C": 1.957}, "Hirshfeld_charge_e": -0.22}], "angles_degrees": {"C–Zn–C": [180]}, "zero_point_energy_eV": 4.273, "atoms_Å": "Zn 0.000 0.000 0.000; C -0.322 0.060 1.918; H -1.268 0.577 2.154; H 0.486 0.592 2.447; H -0.386 -0.955 2.346; C -0.283 -2.505 -2.162; C 0.785 -1.439 -2.420; C 2.115 -1.842 -1.776; C 0.324 -0.056 -1.929; H -0.458 -2.632 -1.076; H 0.014 -3.488 -2.563; H -1.245 -2.227 -2.622; H 0.949 -1.396 -3.514; H 2.483 -2.805 -2.166; H 2.893 -1.083 -1.957; H 2.004 -1.951 -0.681; H -0.599 0.242 -2.460; H 1.080 0.707 -2.192"}}, {"species": "ZnMe(iBu)⁺", "spin": "doublet", "⟨S²⟩_in_ωB97M-V": 0.76, "starts_relaxed": {"by the learned potential": 22, "by DFT": 3}, "in_ωB97X-D3(BJ)": {"parts": [{"part": "Zn", "count": 1, "Hirshfeld_charge_e": 0.6, "Hirshfeld_spin": 0.1}, {"part": "Me", "count": 1, "distances_Å": {"Zn–C": 1.956}, "Hirshfeld_charge_e": 0.01, "Hirshfeld_spin": 0.21}, {"part": "iBu", "count": 1, "distances_Å": {"Zn–C": 2.142}, "Hirshfeld_charge_e": 0.39, "Hirshfeld_spin": 0.69}], "angles_degrees": {"C–Zn–C": [178]}, "zero_point_energy_eV": 4.213, "atoms_Å": "Zn 0.000 0.000 0.000; C -0.296 0.019 1.934; H -1.191 0.628 2.124; H 0.597 0.462 2.397; H -0.441 -1.021 2.255; C -0.335 -2.379 -2.032; C 0.756 -1.343 -2.323; C 2.088 -1.667 -1.636; C 0.308 0.068 -2.119; H -0.538 -2.452 -0.946; H -0.016 -3.380 -2.357; H -1.279 -2.138 -2.543; H 0.938 -1.347 -3.428; H 2.459 -2.652 -1.955; H 2.862 -0.919 -1.864; H 1.969 -1.719 -0.536; H -0.702 0.356 -2.451; H 1.057 0.874 -2.173"}}], "notes_on_the_results": {"doubts": ["ωB97M-V is 0.39 eV from CCSD(T) for e⁻ + ZnMe(iBu) → ZnMe + iBu⁺ (rearranged) + 2 e⁻, so the main value is unsure."]}, "run_times": ["ωB97X-D3(BJ) relaxations of a neutral species, with its vibrations, and its single points in four functionals and with spin–orbit coupling, and its ions at that structure, its Hartree–Fock orbitals and its dipole in small fields, in PySCF (18 atoms): 516 s on 8 vCPUs (AMD EPYC).", "CCSD(T) in a quadruple-zeta basis, in PySCF, 3 runs (18 atoms): 657 to 4,492 s each on 32 vCPUs (AMD EPYC, Intel Xeon).", "search over the ions' shapes, conformers and spins, with the learned potential OrbMol-v2, 5 runs (4 to 18 atoms): 16 to 224 s each on 4 vCPUs (AMD EPYC).", "ωB97X-D3(BJ) relaxations of a cation, with its vibrations, and its single points in four functionals and with spin–orbit coupling, in PySCF (18 atoms): 649 s on 8 vCPUs (AMD EPYC).", "ωB97X-D3(BJ) relaxations of an anion, in PySCF (18 atoms): 363 s on 8 vCPUs (AMD EPYC).", "ωB97X-D3(BJ) relaxations of a neutral species, with its vibrations, and its single points in four functionals and with spin–orbit coupling, and its ions at that structure, its Hartree–Fock orbitals and its dipole in small fields, in PySCF, 4 runs (4 to 14 atoms): 35 to 1,125 s each on 4 vCPUs (AMD EPYC).", "CCSD(T) in a quadruple-zeta basis, in PySCF, 6 runs (14 atoms): 312 to 2,574 s each on 16 vCPUs (AMD EPYC).", "ωB97X-D3(BJ) relaxations of a cation, with its vibrations, and its single points in four functionals and with spin–orbit coupling, in PySCF, 4 runs (4 to 14 atoms): 17 to 381 s each on 4 vCPUs (AMD EPYC).", "ωB97X-D3(BJ) relaxations of an anion, with its vibrations, and its single points in four functionals and with spin–orbit coupling, in PySCF, 4 runs (4 to 14 atoms): 29 to 957 s each on 4 vCPUs (AMD EPYC, Intel Xeon).", "CCSD(T) in a quadruple-zeta basis, in PySCF, 3 runs (4 atoms): 9 to 14 s each on 4 vCPUs (AMD EPYC).", "CCSD(T) in a quadruple-zeta basis, in PySCF, 9 runs (5 to 13 atoms): 27 to 356 s each on 8 vCPUs (AMD EPYC, Intel Xeon)."]}